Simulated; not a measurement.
{"formula": "CuCd2GaS4", "space_group": "Cm", "property": "Bader charges", "method": {"name": "r²SCAN, with Bader's analysis of the density", "program": "our DFT code", "known_error": "In our tests on over 100 crystals, our DFT code's and VASP's mean charges of an element differed by 0.01 e in the median, and by about 0.3 e at most, in perchlorates, where our DFT code's match a calculation with all the electrons."}, "notes": ["A Bader charge is not an oxidation state: in a salt it's usually smaller, and in an alloy it also counts how the atoms share the space.", "Our own script averages the atoms' charges, and gives any maximum of the density on a bond between two like atoms of a non-metal or metalloid to those atoms.", "The remaining notes are on the crystal's structure and ground state.", "r²SCAN puts Cu's and Ag's filled d levels too high, so such a compound's gap is typically 0.6 to 1.1 eV too narrow, and can close."], "structure": {"cell": {"a": 14.671, "b": 3.923, "c": 6.804, "beta": 116.66}, "sites": [["Cu", "2a", 0, 0, 0], ["Cd", "2a", 0.2404, 0, 0.8885], ["Cd", "2a", 0.744, 0, 0.4193], ["Ga", "2a", 0.4957, 0, 0.4688], ["S", "2a", 0.045, 0, 0.6993], ["S", "2a", 0.3212, 0, 0.3088], ["S", "2a", 0.5526, 0, 0.2066], ["S", "2a", 0.8247, 0, 0.8229]], "relaxed_in": "r²SCAN", "starting_structure": "a calculated one from the Alexandria database"}, "values": {"mean_charges_e": {"Cu": 0.55, "Cd": 0.91, "Ga": 1.29, "S": -0.91}, "mean_basin_volumes_Å3": {"Cu": 14.9, "Cd": 19.7, "Ga": 13.6, "S": 26.8}}, "ground_state": {"method": "r²SCAN", "program": "our DFT code", "energy_above_hull_meV_per_atom": 74, "magnetic_order": "none"}, "run_times": {"this_property": ["Our DFT code, r²SCAN single point with Bader charges (8 atoms, 240 k-points): 27 s on 4 vCPUs (AMD EPYC)."]}}